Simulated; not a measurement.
{"formula": "MnTe6O13", "space_group": "R-3", "property": "altermagnetism and spin splitting", "method": {"name": "r²SCAN+U (U = 1.7 eV on Mn)", "program": "dft", "known_error": "Its classing of a given order agreed with a second analysis for all 137 antiferromagnets in our tests, so it is as sure as the calculated order and structure."}, "notes": ["The values leave out spin–orbit coupling.", "The remaining notes are on the crystal's structure and ground state.", "In our tests on oxides of divalent Mn or Ni, the gap in r²SCAN with a U was mostly too narrow, by up to 1.8 eV.", "r²SCAN+U can choose the wrong magnetic order, or give one to a crystal that really has none."], "values": {"is_altermagnet": false, "largest_spin_moment_within_a_sphere_μB": 4.22}, "structure": {"cell": {"a": 10.28, "c": 19.419}, "sites": [["Mn", "6c", 0, 0, 0.2435], ["Te", "18f", 0.0604, 0.231, 0.9083], ["Te", "18f", 0.0839, 0.2372, 0.4032], ["O", "6c", 0, 0, 0.4098], ["O", "18f", -0.0006, 0.7481, 0.4461], ["O", "18f", 0.0492, 0.1962, 0.8141], ["O", "18f", 0.0537, 0.1816, 0.0711], ["O", "18f", 0.0884, 0.8819, 0.3077]], "relaxed_in": "r²SCAN+U (U = 1.7 eV on Mn)", "starting_structure": "a measured one from the Crystallography Open Database"}, "ground_state": {"method": "r²SCAN+U", "program": "dft", "energy_above_hull_meV_per_atom": 0, "magnetic_order": "antiferromagnetic"}, "notes_on_the_results": {"notes": ["In the calculated order, spins are opposed in all of the Mn–Mn pairs at 6.64 Å and in all at 6.88 Å. The real crystal's pattern can be another.", "It isn't an altermagnet, since an inversion takes one spin's atoms to the other's, which makes the two spins' bands the same at every k-point. None of the orders that were searched is one."]}}